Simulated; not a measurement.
{"fragment": "MoCl5", "formula": "MoCl5", "covered_by": "O*, 12 in the cell, or 10.8 a nm²", "face": "Mo(321)", "about": "Part of a network of reactions for the thermal atomic layer deposition of Mo on itself. The slab was cut from the crystal at rev-vdW-DF2's lattice (a = 3.149 Å), and is 8.2 Å thick, with its lowest 45% of atoms held. It has narrow (110) terraces, between close-packed steps. In rev-vdW-DF2's tests of this slab with Cl, CO and an adatom, a finer k-mesh than the energies' moved an energy of adsorption by up to 0.02 eV (0.9%), a wider cell (where the site was the same) by 0.010 eV (0.5%), and more held layers by 0.007 eV (0.4%), where the percentages are of those energies' mean size.", "method": "Plane-wave PAW DFT in our DFT code. rev-vdW-DF2 made the structures and vibrations, from starts that learned potentials proposed, and r²SCAN+rVV10, optB88-vdW and RPBE are single points on those structures. optB88-vdW is close kin to rev-vdW-DF2, so their agreement shows little. RPBE has no dispersion, so it binds large fragments too weakly, to the slab and to each other. A star marks what is adsorbed. Energies are electronic, with no zero-point energy unless they say so. PET-MAD ran with D3 dispersion. The slab is Mo66, with its lowest 30 atoms held, in a cell of 1.11 nm² by 25 Å, with a dipole correction. Its k-mesh is 2×2 shifted for structures and 3×3 for energies, which are extrapolated from a Gaussian smearing of 0.2 eV. Each energy had a search for lower electronic states. rev-vdW-DF2's also tested for a magnet, and the other methods have spin only where it found one. In a bond or a structure the slab's atoms are marked (s) and the layer's (l), and z is from the slab's highest atom under the layer alone. Atoms count as bonded within 1.22 times the sum of their covalent radii plus 0.1 Å, and hollows of different stacking aren't told apart. Wavenumbers are with the slab held still, so by the reduced mass the stretch of a bond to one of its atoms is too low, by up to about half where that atom is much the lighter. The layer is held still too, so the stretch of a heavy atom's bond to one of its light atoms can be several times too low. The layer's copies are spectators, and whatever the equation names is added to them. Every structure has that same count, which stay whole on the slab but are arranged anew, and its energy is taken against the layer alone, as its own search arranged it, which needn't be the lowest way. What is added can squeeze the spectators into the rest of a small cell, which can cost more than on a wide face at this coverage. Only a metal atom that is added, bare or in a complex, may bond to spectators, and not if one of its ligands is their like. Any other bond to one counts as another species, and so as another step. Whether such a layer would form, or last at a process's temperature, isn't tested here.", "the_layer_alone_in_rev-vdW-DF2": {"copies_by_their_bonds": {"O to 3 Mo": 12}}, "known_errors": ["Against 9 binding energies of H, O and small molecules on Ru, Rh and Ir, derived from measurements, the mean absolute error was 0.33 eV (29% of the mean size) in rev-vdW-DF2, 0.49 (43%) in r²SCAN+rVV10, 0.33 (29%) in optB88-vdW and 0.29 (25%) in RPBE. In rev-vdW-DF2, all of them were too strong. RPBE's error is mostly that of NH₃ and two alkanes, which it binds too weakly or not at all. In rev-vdW-DF2, 7 differences between them of over 0.2 eV (0.61 on average) were 25% off, and 100% had the right sign. So rev-vdW-DF2 missed our pass mark (0.2 eV and 25%, with differences under 50% off and 85% right in sign). Trends between faces are barely tested. No measured case had a halogen, a precursor or a large ligand, or was on Mo or a compound.", "In all 26 whole reactions that were checked against tabulated enthalpies (of metal halides, carbonyls and RuO₄), all four methods put the way from the gaseous precursor to the film too far uphill, by a mean 1.6 to 1.9 eV a molecule (47% to 57% of the mean size). Their spread doesn't show this error, and how it's shared among the steps is unknown.", "That check is of clean faces. Among spectators only two values were checked, water's binding among O on Ru and CO's barrier to burning among O on Rh (with 0.44 of a layer, against the measured 0.5), and the mean absolute error was 0.18 eV (20% of the mean size) in rev-vdW-DF2, 0.33 (37%) in r²SCAN+rVV10, 0.18 (21%) in optB88-vdW and 0.27 (30%) in RPBE. These are too few for a pass.", "A lower arrangement may exist. A fragment that is no step's reactant has seldom had such a start.", "Of 161 random states and tops on covered faces, a search twice as long from another seed found one lower by over 0.1 eV for 29 (18%), by 1.12 eV at most, and only a higher one for 25. It found one for 1 of the 2 that had none.", "In 14 random cases with no spin in the narrower cells, VASP's r²SCAN+rVV10 gave the saddles' heights over their two ends within 0.008 eV of this program's on average (1.0% of their mean size), and 0.04 eV at worst."], "search": "The learned potential PET-MAD relaxed 56 starts, and then 32 changes to the lowest. The starts brought the free molecule down onto the layer or into a hole in it, or took its poses from the clean face, so a lower form may lie behind a barrier. One more had DFT's state on the clean face, held while the spectators settled. Some were set aside, as it broke up (7 starts). Another learned potential relaxed the lowest again. DFT relaxed 6 of the proposed structures. The given state is from one that was taken from the path of a step.", "reaction": "MoCl5(g) → MoCl5*", "its_energy_eV": {"covered": {"rev-vdW-DF2": -3.39, "r²SCAN+rVV10": -3.77, "optB88-vdW": -3.39, "RPBE": -1.08, "range": "2.69 eV, 93% of their mean size (0.38 eV without RPBE)", "signs": "agree"}, "clean": {"rev-vdW-DF2": -7.03, "r²SCAN+rVV10": -7.63, "optB88-vdW": -6.9, "RPBE": -4.84}}, "rise_from_the_clean_face_eV": {"rev-vdW-DF2": 3.63, "r²SCAN+rVV10": 3.86, "optB88-vdW": 3.51, "RPBE": 3.76, "range": "0.35 eV, 9% of their mean size (0.35 eV without RPBE)", "signs": "agree"}, "entrance": "PET-MAD pressed the molecule through the layer onto the slab and lifted it off in several ways, and DFT relaxed only the highest point of the lowest one or two, with the height of its centre held and springs that keep its bonds from stretching far, which can raise it. A point whose layer then moved by over 0.8 Å is passed over, so the easiest way in may be lower. It lay 2.7 Å from the slab, and at -0.90 eV against the free molecule in rev-vdW-DF2. So no clear barrier over the gas was seen, but the potential may hide one further in.", "in_rev-vdW-DF2": {"bonded": "Mo to 4 Mo; Cl to 2 Mo (×2); Cl to 1 Mo; Cl to 3 Mo", "bonded_on_the_clean_face": "Mo to 4 Mo; Cl to 2 Mo (×4)", "bonds_to_the_slab_Å": {"Mo1–Mo(s)": [2.51, 2.84, 2.93, 3.03], "Cl2–Mo(s)": [2.48, 2.54], "Cl4–Mo(s)": [2.53], "Cl5–Mo(s)": [2.54, 2.63, 2.73], "Cl6–Mo(s)": [2.44, 2.53]}, "own_bonds_Å": {"Mo1–Cl2": 2.62, "Mo1–Cl3": 2.35, "Mo1–Cl4": 2.39, "Mo1–Cl5": 2.41, "Mo1–Cl6": 2.52}, "bader_charge_e": -1.18, "bader_charges_e": {"Mo1": 1.13, "Cl2": -0.44, "Cl3": -0.5, "Cl4": -0.48, "Cl5": -0.48, "Cl6": -0.42}, "work_function_eV": {"the_layer_alone": 5.36, "with_it": 6.17}, "wavenumbers_cm-1": "58 70 111 122 135 152 161 169 192 208 216 219 252 272 290 297 311 353", "to_the_nearest_spectators_Å": ["Cl2–O(l) 2.73", "Cl6–O(l) 2.87", "Cl2–O(l) 2.93"], "structure_Å": "Mo1 0.00 0.00 1.68; Cl2 2.57 -0.21 2.15; Cl3 -0.26 -0.18 4.00; Cl4 -0.60 -2.30 1.45; Cl5 -2.19 0.97 1.39; Cl6 1.02 2.28 2.05; Mo(s) -1.39 -0.02 -0.80; Mo(s) 0.65 -1.67 -0.65; Mo(s) -0.51 2.58 0.17; Mo(s) 1.68 0.90 0.04; Mo(s) 3.55 -1.14 0.06; Mo(s) -3.31 1.97 -0.88; O(l) 2.11 -2.40 0.59; O(l) -1.29 3.85 1.40; O(l) 4.84 -1.85 1.28"}, "doubts": ["Some of these results are doubtful; see the notes after them."], "notes_on_the_results": {"doubts": ["In rev-vdW-DF2 3 of 6 starts of MoCl5* didn't stay as they were. The lowest of those became MoCl4* + Cl*, 0.34 eV below the given state, which may be short-lived.", "On PET-MAD 7 of 56 starts of MoCl5* broke up, so it may split where it reaches the slab, as most of those starts put it in a ready hole in the layer. Its state is only the lowest that stayed whole.", "In rev-vdW-DF2 2 of 6 starts of MoCl5* on the clean face didn't stay as they were. The lowest of those became MoCl* + 4 Cl*, 2.03 eV below the given state, which may be short-lived.", "On PET-MAD 99 of 112 starts of MoCl5* on the clean face broke up, so it may split as it lands. Its state is only the lowest that stayed whole."]}, "run_times": ["a search for a fragment's layers with the learned potential PET-MAD (92 atoms): 1,956 s on 16 vCPUs (AMD EPYC).", "anneals by molecular dynamics, and relaxations with a learned potential, and not DFT (78 atoms): 146 s on one shared H100.", "relaxations with a learned potential, and not DFT, 2 runs (78 to 84 atoms): 1 s each on one shared H100.", "rev-vdW-DF2 relaxation of a slab in our DFT code, 11 runs (78 to 84 atoms): 79 to 303 s each on 16 vCPUs (AMD EPYC, Intel Xeon).", "rev-vdW-DF2 single point on a slab in our DFT code, with a search for lower electronic states, 6 runs (78 to 84 atoms): 26 to 632 s each on 16 vCPUs (AMD EPYC).", "a search for a fragment's poses with the learned potential PET-MAD (72 atoms): 1,555 s on 16 vCPUs (AMD EPYC).", "a search for a fragment's poses among spectators with the learned potential PET-MAD (84 atoms): 783 s on 16 vCPUs (AMD EPYC).", "a search for spectators' places around a held fragment with the learned potential PET-MAD (84 atoms): 136 s on 16 vCPUs (AMD EPYC).", "r²SCAN+rVV10 single point on a slab in our DFT code, with a search for lower electronic states, 4 runs (78 to 84 atoms): 299 to 2,084 s each on 16 vCPUs (AMD EPYC, Intel Xeon).", "optB88-vdW single point on a slab in our DFT code, with a search for lower electronic states, 4 runs (78 to 84 atoms): 60 to 399 s each on 16 vCPUs (AMD EPYC, Intel Xeon).", "RPBE single point on a slab in our DFT code, with a search for lower electronic states, 4 runs (78 to 84 atoms): 43 to 382 s each on 16 vCPUs (AMD EPYC, Intel Xeon).", "rev-vdW-DF2 force constants of an adsorbate by finite differences in our DFT code (84 atoms): 685 s on 16 vCPUs (Intel Xeon).", "rev-vdW-DF2 relaxation with a molecule's height held in our DFT code, with the learned potential PET-MAD choosing the steps, 2 runs (84 atoms): 653 to 966 s each on 16 vCPUs (AMD EPYC, Intel Xeon)."]}